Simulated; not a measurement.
{"formula": "SrIrIn4", "space_group": "Pmma", "property": "Seebeck coefficient against doping and temperature", "of": {"carriers": "electrons"}, "method": {"name": "Boltzmann equation at a constant relaxation time, on HSE06's bands with spin–orbit coupling, as our own script fitted them to its levels and r²SCAN's", "program": "The DFT code and BoltzTraP2 26.3.1", "known_error": "In our tests on five undoped semimetals at 300 K, it had the wrong sign in two, and missed the measured coefficients by 8 to 79 μV/K, while it gave another, Fe₂VAl, a false gap of about 1 eV. In later tests with the DFT code on ScAs and WSi₂, whose bands overlap by over 1 eV, it had the right signs, and missed their small coefficients by up to 7 μV/K. Our only test on a doped crystal whose bands overlap by over 0.1 eV in r²SCAN was Cu₃SbSe₄, which is really a semiconductor, and there it missed measured coefficients by up to 370 μV/K."}, "notes": ["Each mass is that of one parabolic band with as many electrons and the same conductivity or Seebeck coefficient. Those are of the electrons alone, and count the undoped crystal's own among them. The Seebeck mass is null where no such band was found.", "The values without an axis are for grains of all orientations side by side.", "While one sign of carrier conducts, the coefficient depends on how the relaxation time changes with energy, and not on its length. The second set of values has scattering in proportion to the density of states, which in doped crystals missed measurements by more, nearly always falling short, and sometimes had the wrong sign. Among undoped semimetals it had the measured sign in CoSi, NbP, NbAs, TaAs and ScAs, but on r²SCAN's bands not in Fe₂VAl.", "Doping only moves the Fermi level in the static crystal's bands, which is crude at 10²¹ per cm³. Phonon drag and polarons are left out, and whether the crystal can be so doped or so heated isn't calculated."], "caution": "Some of these results are doubtful; see the notes after them.", "values": {"net_doping_per_cm3": [1e+18, 1e+19, 1e+20, 1e+21], "seebeck_coefficient_microvolt_per_K": {"300 K": [1, 1, 1, 3], "600 K": [3, 3, 4, 5], "900 K": [6, 6, 6, 7]}, "seebeck_coefficient_with_scattering_by_density_of_states_microvolt_per_K": {"300 K": [-12, -12, -11, -11], "600 K": [-23, -23, -23, -17], "900 K": [-31, -30, -30, -21]}, "seebeck_coefficient_by_axis_microvolt_per_K": {"a": {"300 K": [6, 6, 6, 7], "600 K": [16, 16, 15, 8], "900 K": [22, 22, 21, 9]}, "b": {"300 K": [0, 0, 0, 3], "600 K": [0, 0, 1, 5], "900 K": [2, 2, 3, 7]}, "c": {"300 K": [-1, -1, 0, 2], "600 K": [-1, -1, -1, 4], "900 K": [-2, -2, -1, 5]}}, "conductivity_over_relaxation_time_1e18_per_ohm_m_s": {"300 K": [230, 230, 230, 220], "600 K": [230, 230, 230, 220], "900 K": [230, 230, 230, 220]}, "conductivity_over_relaxation_time_by_axis_1e18_per_ohm_m_s": {"a": {"300 K": [150, 150, 150, 130], "600 K": [150, 150, 150, 140], "900 K": [150, 150, 150, 140]}, "b": {"300 K": [350, 350, 350, 350], "600 K": [350, 350, 350, 340], "900 K": [350, 350, 350, 340]}, "c": {"300 K": [190, 190, 190, 180], "600 K": [190, 190, 190, 180], "900 K": [180, 180, 180, 180]}}, "undoped_seebeck_coefficient_microvolt_per_K": {"300 K": 1, "600 K": 3, "900 K": 6}, "undoped_seebeck_coefficient_with_scattering_by_density_of_states_microvolt_per_K": {"300 K": -12, "600 K": -23, "900 K": -31}, "undoped_seebeck_coefficient_by_axis_microvolt_per_K": {"a": {"300 K": 6, "600 K": 16, "900 K": 22}, "b": {"300 K": 0, "600 K": 0, "900 K": 2}, "c": {"300 K": -1, "600 K": -1, "900 K": -2}}, "undoped_conductivity_over_relaxation_time_1e18_per_ohm_m_s": {"300 K": 230, "600 K": 230, "900 K": 230}, "undoped_conductivity_over_relaxation_time_by_axis_1e18_per_ohm_m_s": {"a": {"300 K": 150, "600 K": 150, "900 K": 150}, "b": {"300 K": 350, "600 K": 350, "900 K": 350}, "c": {"300 K": 190, "600 K": 190, "900 K": 180}}, "undoped_carriers_of_each_sign_per_cm3": {"300 K": 3.1e+21, "600 K": 3.2e+21, "900 K": 3.2e+21}, "fermi_level_above_the_conduction_band_bottom_eV": {"300 K": [1.09, 1.09, 1.1, 1.21], "600 K": [1.09, 1.09, 1.1, 1.21], "900 K": [1.1, 1.1, 1.11, 1.22]}, "conductivity_mass_in_electron_masses": {"300 K": [0.89, 0.89, 0.9, 1.0], "600 K": [0.91, 0.91, 0.91, 1.0], "900 K": [0.93, 0.93, 0.94, 1.0]}, "seebeck_mass_in_electron_masses": {"300 K": [null, null, null, null], "600 K": [null, null, null, null], "900 K": [0.15, 0.14, 0.13, null]}, "overlap_of_these_bands_eV": 2.63}, "structure": {"cell": {"a": 8.693, "b": 4.346, "c": 7.695}, "sites": [["Sr", "2e", 0.25, 0, 0.3948], ["Ir", "2e", 0.25, 0, 0.8107], ["In", "2a", 0, 0, 0], ["In", "2f", 0.25, 0.5, 0.0589], ["In", "4j", 0.067, 0.5, 0.6918]], "relaxed_in": "r²SCAN", "starting_structure": "a calculated one from the Materials Project"}, "ground_state": {"method": "r²SCAN", "program": "dft", "energy_above_hull_meV_per_atom": 0, "magnetic_order": "none"}, "notes_on_the_results": {"notes": ["The bands are r²SCAN's, corrected by a fit to HSE06's own levels at 51 k-points. Near the edges the fit misses a point that is left out of it by about 18 meV, on average.", "The bands have an overlap of 2.63 eV, against an overlap of 2.40 eV in r²SCAN with spin–orbit coupling. A narrow gap or an overlap can change much with the method, and these results with it. HSE06 was made self-consistent on a thin k-mesh, which can widen a narrow gap by about 0.05 eV.", "Within 0.3 eV of their bottom, the conduction bands have minima at the zone-boundary point k = (0.5, 0.5, 0) (one valley) and at a point near k = (0, 0.5, 0.1) (2 valleys, 0.10 eV higher). Here k is in the reciprocal axes of the conventional cell. Near the valence band's top the fit misses one of HSE06's own levels by 32 meV. Valleys with a barrier of under 15 meV between them count as one.", "BoltzTraP2 interpolated the bands from 712 k-points that symmetry leaves distinct, and misses further points in and around the overlap by about 6 meV.", "If the real crystal has a gap, even HSE06 may leave it too narrow or closed, since the structure was relaxed without one, which can move the bonds that set it.", "The undoped crystal's own electrons and holes change the coefficient by 10 μV/K or more up to 10²¹ per cm³ at 300 K, up to 10²¹ at 600 K and up to 10²¹ at 900 K, and the second set's often at heavier doping and lower temperature too. Those values, of which some even have their sign reversed, hang on the overlap, and on giving electrons and holes the same relaxation time.", "The undoped values hang on the overlap, and the coefficient above all on the assumption that electrons and holes have the same relaxation time. At 300, 600 and 900 K the two sets disagree even in its sign, so the bands alone don't settle it.", "No doping that was calculated gives the coefficient the carriers' own sign, so they have no power factor."]}, "run_times": {"this_property": ["r²SCAN+SOC single point with band energies, 13 runs (12 atoms, 168 k-points): from 33 s (bands at 9 k-points) to 77 s (bands at 86 k-points) on 16 vCPUs (AMD EPYC), summing to 12 min.", "Gaussian-process model of a hybrid's correction to the bands, 4 runs: 1 to 2 s each on 4 vCPUs (AMD EPYC), summing to 7 s.", "HSE06+SOC single point with band energies, 4 runs (12 atoms, 16 k-points, light settings): from 9.9 min (bands at 9 k-points) to 14 min (bands at 12 k-points) on 32 vCPUs (AMD EPYC), summing to 47 min.", "BoltzTraP2, band interpolation and Boltzmann transport (12 atoms, 18 bands, 712 irreducible k-points): 14 s on 4 vCPUs (AMD EPYC).", "BoltzTraP2, band interpolation and search for valleys (12 atoms, 18 bands, 712 irreducible k-points): 10 s on 4 vCPUs (AMD EPYC).", "Together these used 28 vCPU-hours."]}}